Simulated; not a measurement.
{"formula": "C45H27EuO6", "space_group": "P1", "property": "Bader charges", "method": {"name": "r²SCAN+rVV10, with Bader's analysis of the density", "program": "our DFT code", "known_error": "In our tests on over 100 crystals, our DFT code's and VASP's mean charges of an element differed by 0.01 e in the median, and by about 0.3 e at most, in perchlorates, where our DFT code's match a calculation with all the electrons."}, "notes": ["Sites are numbered by element in the order of the structure's list, and are given only where an element's atoms differ by 0.05 e or more.", "A Bader charge is not an oxidation state: in a salt it's usually smaller, and in an alloy it also counts how the atoms share the space.", "Our own script averages the atoms' charges, and gives any maximum of the density on a bond between two like atoms of a non-metal or metalloid to those atoms.", "Electrons between the atoms, as in an electride, count as an atom's unless the density has a maximum there.", "The remaining notes are on the crystal's structure and ground state.", "r²SCAN can make the volume of a compound of divalent Eu 5% too small. It also binds trivalent Eu too weakly, by about 0.6 eV for each Eu atom beyond its usual error, in our test against measurement."], "caution": "The crystal's structure or ground state is in some doubt; see the notes after the results.", "structure": {"cell": {"a": 3.755, "b": 15.515, "c": 15.959, "alpha": 118.33, "beta": 94.35, "gamma": 94.98}, "sites": [["Eu", "1a", 0, 0, 0], ["H", "1a", 0.0936, 0.3734, 0.8032], ["H", "1a", 0.1019, 0.8633, 0.7422], ["H", "1a", 0.1242, 0.4325, 0.5064], ["H", "1a", 0.1384, 0.7209, 0.4388], ["H", "1a", 0.2001, 0.8002, 0.2465], ["H", "1a", 0.2275, 0.8443, 0.1192], ["H", "1a", 0.2782, 0.3186, 0.5642], ["H", "1a", 0.279, 0.1481, 0.5359], ["H", "1a", 0.3357, 0.6359, 0.2209], ["H", "1a", 0.3631, 0.442, 0.1749], ["H", "1a", 0.3649, 0.2712, 0.1408], ["H", "1a", 0.3911, 0.7413, 0.7756], ["H", "1a", 0.4323, 0.8767, 0.4524], ["H", "1a", 0.4982, 0.5149, 0.0644], ["H", "1a", 0.537, 0.6163, 0.6216], ["H", "1a", 0.5953, 0.4691, 0.901], ["H", "1a", 0.6307, 0.2216, 0.9424], ["H", "1a", 0.6598, 0.582, 0.3311], ["H", "1a", 0.6681, 0.4169, 0.7338], ["H", "1a", 0.671, 0.0337, 0.2578], ["H", "1a", 0.6787, 0.0501, 0.55], ["H", "1a", 0.6815, 0.4542, 0.6002], ["H", "1a", 0.919, 0.2252, 0.6453], ["H", "1a", 0.9516, 0.3708, 0.9515], ["H", "1a", 0.9567, 0.5487, 0.4544], ["H", "1a", 0.969, 0.7168, 0.5849], ["H", "1a", 0.972, 0.0062, 0.3828], ["C", "1a", 0.1044, 0.7847, 0.5913], ["C", "1a", 0.1449, 0.1617, 0.4817], ["C", "1a", 0.1469, 0.2562, 0.4973], ["C", "1a", 0.178, 0.8671, 0.6798], ["C", "1a", 0.1971, 0.7873, 0.5081], ["C", "1a", 0.2745, 0.7478, 0.178], ["C", "1a", 0.2877, 0.7724, 0.1065], ["C", "1a", 0.3006, 0.8226, 0.9521], ["C", "1a", 0.3498, 0.6541, 0.1633], ["C", "1a", 0.352, 0.9579, 0.6908], ["C", "1a", 0.3531, 0.0418, 0.8689], ["C", "1a", 0.3593, 0.8734, 0.5155], ["C", "1a", 0.3749, 0.7042, 0.0149], ["C", "1a", 0.3773, 0.7242, 0.9376], ["C", "1a", 0.4334, 0.0449, 0.7802], ["C", "1a", 0.4371, 0.5868, 0.0767], ["C", "1a", 0.4399, 0.9608, 0.6059], ["C", "1a", 0.4444, 0.6527, 0.8464], ["C", "1a", 0.4495, 0.6089, 0.0001], ["C", "1a", 0.4496, 0.6708, 0.767], ["C", "1a", 0.482, 0.1271, 0.1707], ["C", "1a", 0.4956, 0.331, 0.2092], ["C", "1a", 0.4969, 0.4269, 0.2283], ["C", "1a", 0.5272, 0.5589, 0.8337], ["C", "1a", 0.5298, 0.5398, 0.9107], ["C", "1a", 0.5323, 0.6007, 0.681], ["C", "1a", 0.5947, 0.134, 0.7879], ["C", "1a", 0.6049, 0.049, 0.6141], ["C", "1a", 0.6078, 0.4877, 0.7427], ["C", "1a", 0.6128, 0.5083, 0.6686], ["C", "1a", 0.6539, 0.2118, 0.2644], ["C", "1a", 0.66, 0.3088, 0.2788], ["C", "1a", 0.6635, 0.5065, 0.3174], ["C", "1a", 0.6836, 0.1353, 0.7024], ["C", "1a", 0.6929, 0.2219, 0.8775], ["C", "1a", 0.8024, 0.096, 0.3243], ["C", "1a", 0.8034, 0.1931, 0.3368], ["C", "1a", 0.8259, 0.4884, 0.3859], ["C", "1a", 0.8278, 0.3901, 0.3694], ["C", "1a", 0.8581, 0.2244, 0.7103], ["C", "1a", 0.8708, 0.3051, 0.8823], ["C", "1a", 0.9528, 0.3067, 0.7979], ["C", "1a", 0.9702, 0.081, 0.3944], ["C", "1a", 0.9803, 0.2751, 0.4257], ["C", "1a", 0.9885, 0.3709, 0.4395], ["O", "1a", 0.0432, 0.8271, 0.9], ["O", "1a", 0.1551, 0.099, 0.923], ["O", "1a", 0.2237, 0.069, 0.1687], ["O", "1a", 0.4802, 0.9772, 0.8865], ["O", "1a", 0.4907, 0.9013, 0.0193], ["O", "1a", 0.5936, 0.1167, 0.0929]], "relaxed_in": "r²SCAN+rVV10", "starting_structure": "a measured one from the Crystallography Open Database"}, "values": {"mean_charges_e": {"Eu": 2.07, "H": 0.05, "C": 0.09, "O": -1.27}, "charges_of_unlike_sites_e": {"H1": 0.05, "H2": 0.08, "H3": 0.05, "H4": 0.03, "H5": 0.03, "H6": 0.08, "H7": 0.05, "H8": 0.05, "H9": 0.03, "H10": 0.04, "H11": 0.08, "H12": 0.08, "H13": 0.03, "H14": 0.03, "H15": 0.03, "H16": 0.05, "H17": 0.08, "H18": 0.03, "H19": 0.05, "H20": 0.08, "H21": 0.04, "H22": 0.05, "H23": 0.05, "H24": 0.03, "H25": 0.03, "H26": 0.03, "H27": 0.03, "C1": -0.03, "C2": -0.04, "C3": -0.04, "C4": -0.02, "C5": -0.03, "C6": -0.03, "C7": -0.03, "C8": 1.69, "C9": -0.03, "C10": 0.0, "C11": 1.69, "C12": -0.03, "C13": 0.0, "C14": -0.02, "C15": -0.02, "C16": -0.03, "C17": 0.0, "C18": 0.02, "C19": 0.0, "C20": 0.0, "C21": 1.69, "C22": -0.02, "C23": -0.03, "C24": 0.0, "C25": -0.04, "C26": -0.04, "C27": 0.02, "C28": -0.04, "C29": -0.04, "C30": -0.04, "C31": -0.02, "C32": 0.0, "C33": -0.03, "C34": 0.0, "C35": 0.0, "C36": 0.0, "C37": 0.02, "C38": -0.03, "C39": 0.0, "C40": -0.04, "C41": -0.04, "C42": -0.04, "C43": -0.03, "C44": 0.0, "C45": -0.04}, "mean_basin_volumes_Å3": {"Eu": 15.2, "H": 7.2, "C": 10.2, "O": 15.0}}, "ground_state": {"method": "r²SCAN+rVV10", "program": "our DFT code", "energy_above_hull_meV_per_atom": 173, "magnetic_order": "ferromagnetic", "kind_of_order_is_decided_in_this_method": false}, "notes_on_the_results": {"notes": ["The basins leave out 6% of the cell, where the density is under 0.001 electrons per bohr³.", "The remaining notes are on the crystal's structure and ground state.", "The crystal's relaxation began in space group R3 with 79 atoms in the primitive cell, and didn't keep that symmetry.", "Its Eu has a moment of about 6 μB, which marks it as trivalent, or nearly so. The real trivalent ion has no moment in its ground state, since its orbital moment, which is left out here, cancels its spin. r²SCAN+rVV10 also puts its one empty majority-spin 4f level at or just above the Fermi level, which closes any real gap or makes it far too narrow.", "The magnetic order is undecided, since the lowest states are too close to rank with confidence.", "The ground state's Fermi level lies about 0.8 eV above a gap of about 0.4 eV, with 9 electrons between them for every 79 atoms, and less than 0.1 eV below a gap of about 1.8 eV, with 1 hole between them for every 79 atoms. A functional without exact exchange, or a high symmetry, can spread out a carrier that the real crystal traps. r²SCAN puts europium's filled 4f states too high, which often closes a gap, and then makes its magnetic order unreliable. In that functional the crystal's electrons nearly fill whole bands, so the real one may well be a semiconductor.", "r²SCAN+rVV10 can choose the wrong magnetic order in a metal."]}, "run_times": {"this_property": ["Our DFT code, r²SCAN+rVV10 single point with Bader charges, with its SCF unconverged (79 atoms, 126 k-points, spin-polarised): 40 min on 16 vCPUs (AMD EPYC).", "Our DFT code, r²SCAN+rVV10 single point with Bader charges (79 atoms, 126 k-points, spin-polarised): 70 min on 32 vCPUs (Intel Xeon).", "Together these used 48 vCPU-hours."]}}